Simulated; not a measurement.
{"formula": "ScMgAu2Al2", "space_group": "P-3m1", "property": "Mössbauer parameters", "of": {"nucleus": "197Au"}, "method": {"name": "r²SCAN", "program": "dft", "known_error": "Those of linear gold(I) were 11 to 38% too small, and those of square-planar gold(III) up to 1.9 mm/s off, most of all where the measured one is near zero."}, "notes": ["Spin–orbit coupling is left out, which can move the gradients at and beside Au. In our tests it moved some heavy elements' by next to nothing, and Bi's in Bi₂Se₃ by over half.", "The line was fitted to shifts from −1.47 to +2.45 mm/s, so one outside that range may be further off."], "structure": {"cell": {"a": 4.454, "c": 6.207}, "sites": [["Sc", "1a", 0, 0, 0], ["Mg", "1b", 0, 0, 0.5], ["Au", "2d", "1/3", "2/3", 0.2454], ["Al", "2d", "1/3", "2/3", 0.7467]], "relaxed_in": "r²SCAN", "starting_structure": "a calculated one from the Alexandria database"}, "values": {"sites": {"Au": {"isomer_shift_mm_per_s": null, "quadrupole_splitting_mm_per_s": 3.22, "Vzz_1e21_V_per_m2": 30.3, "asymmetry": 0, "Vzz_axis": "along c"}}}, "ground_state": {"method": "r²SCAN", "program": "dft", "energy_above_hull_meV_per_atom": 26, "magnetic_order": "none"}, "notes_on_the_results": {"notes": ["The parameters are for atoms at rest. Velocities are for the γ ray of 77.3 keV. The splitting has the sign of eQVzz, for the ground level's tabulated quadrupole moment Q of +547 mb (Stone, IAEA, INDC(NDS)-0833, 2021).", "At Au the isomer shift comes out as +5.12 mm/s.", "By Löwdin's projections in the DFT code, Au's d orbitals hold 9.59 electrons, and dxy + dx²−y² − (dxz + dyz)/2 − dz² is −0.05, with z along the axis of Vzz. These counts move charge from anions to cations, so they compare only between sites with like neighbours, and to about 0.03 electron. A positive imbalance makes Vzz more positive, but uneven p orbitals, which aren't counted, often outweigh it.", "The isomer shift is against a source in Pt, from the density at the nucleus by a straight line that is fitted to the measured shifts of 12 sites. It misses those by nearly a fifth of their range, so the shift isn't given as a value."]}, "run_times": {"this_property": ["r²SCAN single point with electric field gradients (6 atoms, 3,888 k-points): 1.8 min on 4 vCPUs (Intel Xeon).", "r²SCAN single point with electric field gradients on a coarser k-mesh as a check (6 atoms, 1,960 k-points): 14 s on 4 vCPUs (Intel Xeon).", "r²SCAN single point (6 atoms, 972 k-points): 14 s on 4 vCPUs (AMD EPYC).", "Together these used 9.1 vCPU-minutes."]}}